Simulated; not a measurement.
{"formula": "TmCrB4", "space_group": "Pbam", "property": "Bader charges", "method": {"name": "r²SCAN, with Bader's analysis of the density", "program": "our DFT code", "known_error": "In our tests on ten compounds of lanthanides with 4f in the core, our DFT code's charge on the lanthanide was 0.03 to 0.08 e higher than VASP's, and no other element's differed by more."}, "notes": ["Sites are numbered by element in the order of the structure's list, and are given only where an element's atoms differ by 0.05 e or more.", "A Bader charge is not an oxidation state: in a salt it's usually smaller, and in an alloy it also counts how the atoms share the space.", "Our own script averages the atoms' charges, and gives any maximum of the density on a bond between two like atoms of a non-metal or metalloid to those atoms.", "Electrons between the atoms, as in an electride, count as an atom's unless the density has a maximum there.", "The remaining notes are on the crystal's structure and ground state.", "Tm is calculated as trivalent, with its 4f electrons held in the core, so their moment and levels are left out. Its PAW file is pslibrary's, regenerated with an added f projector that was set by agreement with VASP.", "r²SCAN can give a metal moments that are too large, or that the real one lacks, and can choose the wrong order."], "values": {"mean_charges_e": {"Tm": 1.71, "Cr": 0.89, "B": -0.65}, "charges_of_unlike_sites_e": {"B1": -0.64, "B2": -0.7, "B3": -0.6, "B4": -0.66}, "mean_basin_volumes_Å3": {"Tm": 12.4, "Cr": 9.3, "B": 8.9}}, "structure": {"cell": {"a": 5.893, "b": 11.392, "c": 3.412}, "sites": [["Tm", "4g", 0.1246, 0.1511, 0], ["Cr", "4g", 0.1269, 0.4171, 0], ["B", "4h", 0.0247, 0.692, 0.5], ["B", "4h", 0.1138, 0.5471, 0.5], ["B", "4h", 0.1363, 0.968, 0.5], ["B", "4h", 0.216, 0.815, 0.5]], "relaxed_in": "r²SCAN", "starting_structure": "a calculated one from the Materials Project"}, "ground_state": {"method": "r²SCAN", "program": "our DFT code", "energy_above_hull_meV_per_atom": 0, "magnetic_order_without_4f_moments": "antiferromagnetic"}, "run_times": {"this_property": ["Our DFT code, r²SCAN single point with Bader charges (24 atoms, 360 k-points, spin-polarised): 83 s on 16 vCPUs (AMD EPYC)."]}}